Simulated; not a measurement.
{"formula": "Ru2MoSi", "space_group": "P4/mmm", "property": "Mössbauer parameters", "of": {"nucleus": "99Ru"}, "method": {"name": "r²SCAN", "program": "dft", "known_error": "In our tests its isomer shifts missed 11 measured ones by 0.06 mm/s on average, of a range of 1.9."}, "notes": ["The parameters are for atoms at rest. Velocities are for the γ ray of 89.4 keV. The coupling is eQVzz, for the excited level's tabulated quadrupole moment Q of +231 mb (Stone, IAEA, INDC(NDS)-0833, 2021).", "The isomer shift is against Ru metal, from the density at the nucleus by a straight line that is fitted to the measured shifts of 11 sites. Four of those are complex ions, which we calculated in salts of our own choice. We haven't compared this nucleus's calculated couplings with measured ones."], "values": {"sites": {"Ru": {"isomer_shift_mm_per_s": -0.18, "quadrupole_coupling_mm_per_s": 0.11, "Vzz_1e21_V_per_m2": 1.44, "asymmetry": 0, "Vzz_axis": "along c"}}}, "structure": {"cell": {"a": 2.859, "c": 6.566}, "sites": [["Ru", "2g", 0, 0, 0.2818], ["Mo", "1c", 0.5, 0.5, 0], ["Si", "1d", 0.5, 0.5, 0.5]], "relaxed_in": "r²SCAN", "starting_structure": "a calculated one from the Alexandria database"}, "ground_state": {"method": "r²SCAN", "program": "dft", "energy_above_hull_meV_per_atom": 0, "magnetic_order": "none"}, "notes_on_the_results": {"notes": ["By Löwdin's projections, Ru's d orbitals hold 7.44 electrons, and dxy + dx²−y² − (dxz + dyz)/2 − dz² is +0.04, with z along the axis of Vzz. These counts move charge from anions to cations, so they compare only between sites with like neighbours, and to about 0.03 electron. A positive imbalance makes Vzz more positive, but uneven p orbitals, which aren't counted, often outweigh it."]}, "run_times": {"this_property": ["r²SCAN single point with electric field gradients (4 atoms, 18,816 k-points): 12 s on 16 vCPUs (AMD EPYC).", "r²SCAN single point with electric field gradients (4 atoms, 7,056 k-points): 20 s on 4 vCPUs (AMD EPYC).", "r²SCAN single point (4 atoms, 3,920 k-points): 26 s on 4 vCPUs (AMD EPYC).", "Together these used 6.3 vCPU-minutes."]}}